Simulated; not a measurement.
{"material": "amorphous SiO₂/largely crystalline HfO₂ with an oxide layer of 50% Bi and 50% Ca", "family": "dipole layers between amorphous silica and largely crystalline hafnia", "design": {"dopant": "Ca", "codopant": "Bi", "share": 50}, "added_cations_1e14_per_cm2": {"Bi": 3.63, "Ca": 3.63}, "method": "Learned potentials made this structure. NEP89 quenched the two films, and PET-MAD relaxed them, and then, with every mass set to 25 u, melted the middle of the stack at 5000 K, held it at 3200 K for 4.5 ps, cooled it to 1400 K in 9 ps and then to 100 K, and relaxed it. r²SCAN at 500 eV (PAW, Γ point, dipole correction) then relaxed it for up to 12 steps, towards 0.12 eV/Å. Atoms tagged 0 stayed where the potentials put them, and those tagged 2 moved as one body. The undoped stacks' and crystalline oxides' values were calculated beforehand in the DFT code, with the same PAW files. A threshold shift is the vacuum step of a blank, which is the same stack with a layer of HfO₂, less this stack's.", "check_against_measurements": "This method missed its check: for six elements, differences between mean shifts were 0.32 V off, where 0.25 was allowed and predicting no change gives 0.44. That supports a large change's direction, and not its size. The other quantities are unchecked. No measured shift was compared for Bi. No measured shift was compared for Ca.", "limits": "There is no silicon channel, gate metal or fixed charge, and the layer was put at the interface by hand. The potentials have no explicit long-range electrostatics. PET-MAD's energies favour large dipoles more than r²SCAN's do, so it probably exaggerates differences between layers. The slab's free faces can set its gap. The melt's height is fixed by an assumed volume for each oxide, which the added thickness mostly repeats.", "note": "This is one small glass. Its step scatters from glass to glass by 0.6 to 1.2 V, depending on the layer, so only the mean of many is a prediction. A state's shares are as the DFT code divides it among the atoms, and another division would give other shares.", "zero_of_the_shifts": "The blank only adds HfO₂ to HfO₂, which should shift nothing, yet its vacuum step lies 0.26 ± 0.05 V from that of the stack with no layer, for an unknown cause. So the zero of these shifts is unsure by about that much, and those from the blank were mostly more negative than the measured ones.", "threshold_shift_of_all_cells_V": {"mean": -0.897, "standard_error": 0.081, "cells": 127, "mean_from_the_stack_with_no_layer": -0.626}, "r2SCAN": {"vacuum_step_hafnia_less_silica_eV": -1.797, "slab_gap_eV": 3.181, "highest_filled_state_shares": {"O": 0.94, "Si": 0.04, "Hf": 0.0, "Bi": 0.0, "Ca": 0.02}, "lowest_empty_state_shares": {"O": 0.43, "Si": 0.01, "Hf": 0.05, "Bi": 0.5, "Ca": 0.01}, "threshold_shift_V": 0.137, "largest_force_left_eV_per_angstrom": 0.086, "dopants": {"Bi": {"effective_coordination_number": 3.94, "oxygen_bond_angstrom": 2.196, "share_of_its_oxygens_on_Si": 0.25, "share_of_its_oxygens_on_Hf": 0.58}, "Ca": {"effective_coordination_number": 4.88, "oxygen_bond_angstrom": 2.356, "share_of_its_oxygens_on_Si": 0.56, "share_of_its_oxygens_on_Hf": 0.56}}, "Si_O_Si_bridges": 43, "oxygens_on_one_Si": 10, "O_O_bonds": 0}, "structure_from_the_learned_potentials": {"cell_angstrom": [10.5, 10.5, 29.0], "elements": "O O O O O O Si O O O O Si O Si O O O O O O Si Si O O O Si O O Si Si O O Si O O O Si Si O O O Si O Si O Si O O O O O Si Si Si O O Si Si O Si O Si O Si O O O Si O O O Si O Hf Hf O O Hf O Hf Hf O O Hf O O Hf O O O O O Hf Hf Hf O O O O O O Hf O Hf O O O Hf O Hf O Hf Hf Hf O O Hf O O O O O O Hf O O O O O O O O Hf O O O Hf Hf O O Hf Hf O O O Bi O O O Ca O O O O Ca O Bi Ca Ca O Bi Bi", "tags": "011100101001001010101011100101000010110010110100011001110010010011011101122211221122222221111111222122221222111221111121211112221121122121222111111111111111111111", "positions_angstrom": [[5.513, 0.102, 5.489], [9.75, 0.919, 9.992], [10.141, 6.846, 11.972], [6.056, 7.127, 10.38], [1.048, 9.253, 6.253], [4.401, 6.578, 8.378], [4.331, 3.698, 9.697], [0.268, 1.223, 5.448], [5.879, 1.264, 12.877], [9.171, 1.807, 7.434], [7.974, 6.078, 5.32], [4.523, 2.031, 12.339], [6.774, 4.021, 6.298], [9.333, 6.546, 8.062], [8.365, 0.226, 12.028], [2.059, 8.61, 8.567], [8.491, 8.633, 10.598], [5.366, 3.629, 8.38], [9.221, 6.401, 9.656], [2.837, 3.448, 8.94], [5.041, 7.721, 9.298], [8.251, 4.642, 6.099], [3.499, 5.066, 15.402], [7.684, 6.642, 12.123], [4.658, 2.41, 10.764], [6.03, 10.327, 8.504], [4.247, 4.987, 6.336], [6.599, 0.06, 10.002], [10.263, 1.562, 8.587], [2.424, 8.657, 10.129], [8.074, 7.434, 7.507], [4.642, 2.486, 6.081], [9.298, 1.867, 5.814], [9.106, 3.44, 5.377], [9.058, 2.623, 12.125], [2.879, 0.58, 5.988], [7.45, 9.761, 11.118], [1.1, 6.17, 11.714], [4.71, 0.629, 7.963], [7.489, 8.835, 5.393], [3.308, 0.857, 12.469], [4.408, 0.924, 6.373], [1.166, 4.931, 10.637], [1.902, 0.88, 11.621], [7.22, 0.104, 7.45], [3.749, 6.192, 16.641], [5.75, 8.758, 8.266], [9.016, 5.047, 7.488], [2.831, 7.26, 6.432], [1.768, 2.365, 11.024], [1.94, 10.102, 10.652], [1.318, 0.357, 6.369], [1.547, 7.996, 7.159], [1.516, 3.532, 9.89], [1.915, 7.42, 11.02], [1.622, 5.72, 13.156], [7.268, 7.373, 6.074], [4.265, 6.544, 6.756], [6.438, 9.02, 12.165], [5.257, 3.793, 6.767], [1.049, 0.831, 7.906], [6.21, 7.359, 11.986], [5.643, 7.14, 6.113], [7.098, 10.354, 5.838], [4.234, 3.167, 13.479], [4.035, 8.62, 10.207], [0.276, 7.023, 7.442], [9.602, 1.203, 11.601], [3.975, 7.539, 18.244], [0.247, 3.06, 9.026], [8.124, 0.929, 5.176], [8.851, 7.103, 11.058], [2.22, 9.88, 20.157], [0.446, 1.856, 23.393], [0.446, 7.111, 23.391], [5.699, 3.009, 23.815], [2.324, 1.923, 19.792], [5.848, 3.37, 18.501], [9.2, 8.261, 23.816], [9.197, 9.696, 22.287], [0.63, 0.708, 19.711], [0.641, 10.056, 18.077], [2.191, 8.258, 23.817], [7.446, 7.112, 23.396], [7.446, 0.607, 21.807], [3.946, 0.607, 21.805], [2.196, 4.445, 22.294], [5.697, 8.26, 23.824], [9.197, 5.818, 23.765], [5.564, 4.616, 20.075], [5.617, 1.884, 19.819], [5.809, 7.178, 19.92], [3.974, 2.96, 15.654], [2.202, 8.477, 18.347], [7.288, 0.654, 19.699], [2.039, 3.024, 16.382], [7.45, 3.333, 22.0], [3.946, 5.858, 21.809], [0.449, 5.85, 21.812], [7.61, 10.07, 18.099], [0.448, 3.324, 22.002], [3.946, 7.109, 23.396], [5.693, 0.569, 23.761], [2.195, 9.694, 22.286], [3.39, 10.175, 17.885], [0.446, 8.574, 21.993], [2.199, 5.816, 23.766], [5.698, 4.449, 22.29], [7.705, 7.415, 17.78], [3.951, 0.675, 19.563], [9.149, 4.297, 16.248], [5.696, 9.697, 22.292], [9.2, 4.447, 22.294], [7.508, 6.292, 19.683], [5.639, 9.958, 20.109], [9.218, 4.741, 20.01], [2.168, 3.478, 18.464], [3.788, 1.036, 15.27], [2.194, 3.006, 23.823], [7.321, 4.907, 18.114], [3.947, 3.332, 22.005], [0.403, 7.514, 18.16], [2.221, 4.671, 20.156], [4.039, 6.189, 19.757], [3.701, 5.077, 17.961], [9.195, 0.566, 23.76], [3.947, 8.58, 22.007], [0.446, 0.6, 21.808], [5.88, 3.587, 16.315], [9.26, 10.264, 20.057], [7.445, 5.859, 21.812], [0.614, 4.858, 18.091], [9.284, 8.812, 18.206], [9.197, 3.008, 23.82], [5.694, 5.818, 23.764], [2.418, 7.141, 16.442], [7.447, 1.863, 23.389], [0.436, 6.16, 19.692], [7.446, 8.58, 22.005], [2.195, 0.564, 23.758], [3.945, 1.859, 23.39], [9.282, 3.732, 18.145], [2.192, 7.209, 19.962], [8.414, 1.041, 14.793], [5.307, 6.665, 16.366], [7.161, 5.4, 16.026], [9.176, 7.39, 19.924], [9.513, 9.031, 16.231], [7.747, 2.401, 18.632], [1.891, 0.703, 16.41], [4.27, 4.912, 10.708], [5.136, 7.047, 13.079], [0.202, 2.313, 18.508], [6.474, 9.217, 15.359], [1.129, 5.337, 15.51], [4.053, 2.466, 17.919], [8.414, 9.437, 14.572], [4.875, 9.896, 13.962], [3.814, 5.313, 12.885], [0.462, 0.715, 12.405], [5.914, 8.659, 17.448], [7.573, 2.484, 13.662]]}, "structure_after_r2SCAN": {"cell_angstrom": [10.5, 10.5, 29.0], "elements": "O O O O O O Si O O O O Si O Si O O O O O O Si Si O O O Si O O Si Si O O Si O O O Si Si O O O Si O Si O Si O O O O O Si Si Si O O Si Si O Si O Si O Si O O O Si O O O Si O Hf Hf O O Hf O Hf Hf O O Hf O O Hf O O O O O Hf Hf Hf O O O O O O Hf O Hf O O O Hf O Hf O Hf Hf Hf O O Hf O O O O O O Hf O O O O O O O O Hf O O O Hf Hf O O Hf Hf O O O Bi O O O Ca O O O O Ca O Bi Ca Ca O Bi Bi", "tags": "011100101001001010101011100101000010110010110100011001110010010011011101122211221122222221111111222122221222111221111121211112221121122121222111111111111111111111", "positions_angstrom": [[5.513, 0.102, 5.489], [9.803, 0.89, 9.986], [10.198, 6.83, 11.971], [6.121, 7.089, 10.311], [1.048, 9.253, 6.253], [4.401, 6.578, 8.378], [4.341, 3.661, 9.671], [0.268, 1.223, 5.448], [6.014, 1.164, 12.728], [9.171, 1.807, 7.434], [7.974, 6.078, 5.32], [4.664, 1.932, 12.206], [6.774, 4.021, 6.298], [9.333, 6.546, 8.062], [8.446, 0.242, 11.989], [2.059, 8.61, 8.567], [8.607, 8.64, 10.574], [5.366, 3.629, 8.38], [9.251, 6.38, 9.652], [2.837, 3.448, 8.94], [5.065, 7.707, 9.286], [8.251, 4.642, 6.099], [3.692, 4.886, 15.145], [7.734, 6.644, 12.088], [4.715, 2.337, 10.642], [6.03, 10.327, 8.504], [4.247, 4.987, 6.336], [6.669, 0.073, 9.969], [10.263, 1.562, 8.587], [2.46, 8.646, 10.113], [8.074, 7.434, 7.507], [4.642, 2.486, 6.081], [9.298, 1.867, 5.814], [9.106, 3.44, 5.377], [9.227, 2.617, 12.148], [2.879, 0.58, 5.988], [7.554, 9.779, 11.052], [1.153, 6.152, 11.683], [4.71, 0.629, 7.963], [7.489, 8.835, 5.393], [3.412, 0.81, 12.355], [4.408, 0.924, 6.373], [1.174, 4.93, 10.599], [1.978, 0.863, 11.574], [7.22, 0.104, 7.45], [4.018, 5.997, 16.348], [5.75, 8.758, 8.266], [9.016, 5.047, 7.488], [2.831, 7.26, 6.432], [1.788, 2.358, 11.013], [1.975, 10.092, 10.605], [1.318, 0.357, 6.369], [1.547, 7.996, 7.159], [1.52, 3.523, 9.879], [1.952, 7.411, 11.0], [1.713, 5.674, 13.094], [7.268, 7.373, 6.074], [4.265, 6.544, 6.756], [6.535, 9.005, 12.057], [5.257, 3.793, 6.767], [1.049, 0.831, 7.906], [6.268, 7.359, 11.906], [5.643, 7.14, 6.113], [7.098, 10.354, 5.838], [4.419, 3.101, 13.306], [4.071, 8.595, 10.215], [0.276, 7.023, 7.442], [9.716, 1.199, 11.593], [4.282, 7.313, 17.938], [0.24, 3.058, 9.03], [8.124, 0.929, 5.176], [8.921, 7.102, 11.046], [2.519, 9.604, 19.798], [0.759, 1.561, 23.03], [0.759, 6.816, 23.028], [6.012, 2.714, 23.451], [2.624, 1.637, 19.463], [6.191, 3.102, 18.146], [9.513, 7.966, 23.452], [9.51, 9.401, 21.924], [0.933, 0.425, 19.358], [0.923, 9.791, 17.706], [2.504, 7.964, 23.454], [7.759, 6.818, 23.033], [7.758, 0.312, 21.443], [4.258, 0.312, 21.441], [2.509, 4.15, 21.931], [6.01, 7.965, 23.46], [9.51, 5.524, 23.401], [5.883, 4.347, 19.713], [5.94, 1.6, 19.442], [6.125, 6.907, 19.585], [4.227, 2.802, 15.41], [2.492, 8.226, 17.992], [7.608, 0.373, 19.337], [2.287, 2.796, 16.105], [7.762, 3.038, 21.636], [4.259, 5.563, 21.446], [0.762, 5.555, 21.448], [7.932, 9.785, 17.737], [0.761, 3.029, 21.639], [4.258, 6.814, 23.032], [6.006, 0.274, 23.398], [2.508, 9.399, 21.923], [3.67, 9.944, 17.527], [0.759, 8.279, 21.63], [2.512, 5.522, 23.402], [6.011, 4.154, 21.927], [7.989, 7.102, 17.386], [4.259, 0.418, 19.204], [9.473, 4.098, 15.914], [6.009, 9.402, 21.928], [9.513, 4.152, 21.93], [7.809, 6.005, 19.354], [5.951, 9.683, 19.738], [9.527, 4.453, 19.668], [2.455, 3.204, 18.162], [4.039, 0.889, 15.02], [2.507, 2.711, 23.459], [7.658, 4.628, 17.79], [4.26, 3.037, 21.642], [0.703, 7.232, 17.797], [2.518, 4.405, 19.821], [4.34, 5.941, 19.418], [3.947, 4.869, 17.643], [9.508, 0.271, 23.396], [4.26, 8.286, 21.643], [0.758, 0.305, 21.444], [6.177, 3.412, 16.0], [9.572, 9.972, 19.707], [7.758, 5.564, 21.448], [0.905, 4.599, 17.761], [9.596, 8.53, 17.832], [9.51, 2.713, 23.456], [6.007, 5.523, 23.401], [2.724, 6.998, 16.142], [7.76, 1.568, 23.026], [0.736, 5.898, 19.348], [7.758, 8.286, 21.642], [2.508, 0.269, 23.395], [4.258, 1.564, 23.027], [9.588, 3.459, 17.795], [2.484, 6.944, 19.608], [8.593, 0.861, 14.725], [5.583, 6.428, 16.054], [7.515, 5.318, 15.763], [9.467, 7.117, 19.558], [9.804, 8.686, 15.869], [8.078, 2.112, 18.276], [2.116, 0.501, 16.039], [4.311, 4.871, 10.68], [5.14, 7.114, 12.961], [0.503, 2.048, 18.194], [6.686, 9.036, 15.078], [1.281, 5.154, 15.348], [4.348, 2.269, 17.623], [8.622, 9.284, 14.314], [5.018, 9.729, 13.737], [3.914, 5.276, 12.813], [0.561, 0.664, 12.397], [6.189, 8.43, 17.133], [7.705, 2.345, 13.661]]}, "run_times": ["melt and quench of 2 cells with the learned potential PET-MAD, 64 runs (162 atoms): 3,067 to 6,773 s each on 4 vCPUs (AMD EPYC, Intel Xeon).", "r²SCAN relaxation, 128 runs (162 atoms): 112 to 903 s each on 16 vCPUs (AMD EPYC, Intel Xeon).", "HSE06 single point, 4 runs (162 atoms): 463 to 796 s each on 16 vCPUs (AMD EPYC)."]}